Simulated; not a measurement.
{"formula": "TlCdUCl6", "space_group": "P-31c", "property": "magnetic ground state among collinear orders", "method": {"name": "r²SCAN+U (U = 1 eV on uranium)", "program": "dft", "known_error": "On oxides and halides of Ce and uranium we have tested it on only two measured magnets, which are too few to give its error."}, "notes": ["The moments are spins alone, and a site's is that within a sphere whose radius is about 0.4 of its atom's shortest bond.", "The values with spin–orbit coupling rest on a further run, with no atom moved and the spins started along c. All the others leave it out. A small change in an actinide's spin doesn't show that the coupling matters little.", "The moments on uranium are the spins alone, without the orbital moment, which opposes the spin and is usually as large or larger. The real moments on uranium, and their order, may be quite different, or they may vanish.", "In our tests on UO₂, CeO₂ and CeF₃, the gap in r²SCAN+U was about 1 to 3 eV too narrow (against the measured gaps in Chen and Kaltsoyannis, J. Phys. Chem. C 126, 11426, 2022; Lukens et al., Chemical Science, 2023; and Itoh et al., Journal of Luminescence, 2009).", "With spin–orbit coupling a gap in r²SCAN+U is usually too narrow, so it needn't be nearer the real one than the gap without."], "caution": "Some of these results are doubtful; see the notes after them.", "values": {"magnetic_order": "ferromagnetic", "kind_of_order_is_decided_in_this_method": false, "net_moment_μB_per_formula_unit": 3.0, "magnetisation_T": 0.12, "site_moments_μB": {"U": 2.72}, "with_spin_orbit": {"sizes_of_spin_moments_μB": {"U": 2.61}, "net_spin_moment_μB_per_formula_unit": 2.9}, "without_it_on_the_same_k_points": {"sizes_of_spin_moments_μB": {"U": 2.72}, "net_spin_moment_μB_per_formula_unit": 3.0}, "list_of_orders": [{"order": "parallel spins", "energy_meV_per_magnetic_atom": 0}, {"order": "spins opposed in none of the U–U pairs at 7.07 Å and half at 7.95 Å", "energy_meV_per_magnetic_atom": 0.1}, {"order": "spins opposed in none of the U–U pairs at 7.07 Å and all at 7.95 Å", "energy_meV_per_magnetic_atom": 0.1}, {"order": "spins opposed in 2/3 of the U–U pairs at 7.07 Å and 2/3 at 7.95 Å", "energy_meV_per_magnetic_atom": 0.2}]}, "structure": {"cell": {"a": 7.071, "c": 13.655}, "sites": [["Tl", "2b", 0, 0, 0], ["Cd", "2c", "1/3", "2/3", 0.25], ["U", "2d", "2/3", "1/3", 0.25], ["Cl", "12i", 0.0142, 0.3767, 0.1377]], "relaxed_in": "r²SCAN+U (U = 1 eV on uranium)", "starting_structure": "a calculated one from the Alexandria database"}, "ground_state": {"method": "r²SCAN+U", "program": "dft", "energy_above_hull_meV_per_atom": 53}, "notes_on_the_results": {"notes": ["By their coarse meshes of k-points, the list's energies can be several meV off.", "The magnetic order is undecided, since the lowest states are too close to rank with confidence. One of them has opposed spins and no net moment, and the values are for another. The spins lie 7.1 Å or more apart and hardly couple, so they would be paramagnetic at all but the lowest temperatures.", "This is the lowest state found from seven collinear starts. The list's distances and energies, per U, are from rougher runs with fewer k-points, on the structure relaxed from parallel spins. With the full k-points, and relaxed only where that promised a gain, the best other state (spins opposed in none of the pairs at 7.07 Å and all at 7.95 Å) lies within 0.1 meV per U of it. The gap depends on the order: in r²SCAN+U and on the same k-points, another state, with opposed spins and no net moment, has a gap that is 0.06 eV wider. The list leaves out further states, from +0.2 up.", "The electrons with a U may settle in several states, and this is the lowest that a search found in this cell. A run that starts from free atoms' orbitals, with high parallel spins, ends instead in a metal. That lies 81 meV per atom above the lowest state that a search of the orbitals finds, with both on a starting guess that a learned potential had relaxed and DFT hadn't."]}}